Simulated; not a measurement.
{"formula": "CaTeO3", "space_group": "P2_1", "property": "effective masses", "method": {"name": "r²SCAN without spin–orbit coupling or phonons, as the bare bands' conductivity masses, averaged over each edge's carriers at 300 K", "program": "The DFT code and BoltzTraP2 26.3.1", "known_error": "We have no test on bands as narrow as its holes', whose masses depend strongly on the functional, and whose real carriers often hop as small polarons, while in our tests the electrons' masses of 12 semiconductors were 8% off HSE06's."}, "notes": ["A carrier's mass is the harmonic mean over directions.", "The distance to the next band is the least at one k-point, among the states within 0.1 eV of the edge.", "A density-of-states mass gives the effective density of states at 300 K, and can lie under the conductivity mass where a band isn't parabolic.", "Values are capped at 50 mₑ. A heavier mass is only rough, and the interpolation's noise can make it far too light.", "Coordinates of k are in the reciprocal axes of the conventional cell.", "The remaining notes are on the crystal's structure and ground state.", "A real form can lie above another if it is made at high pressure or temperature. DFT can also misrank two forms, as r²SCAN puts rutile above anatase, and hcp Co above bcc.", "The gap in r²SCAN is typically 20 to 30% too narrow, by our tests."], "caution": "The crystal's structure or ground state is in some doubt; see the notes after the results.", "structure": {"cell": {"a": 8.517, "b": 5.684, "c": 11.34, "beta": 110.09}, "sites": [["Ca", "2a", 0.0021, 0, 0.132], ["Ca", "2a", 0.0216, 0.9279, 0.6171], ["Ca", "2a", 0.297, 0.9829, 0.9474], ["Te", "2a", 0.2542, 0.4926, 0.1704], ["Te", "2a", 0.3069, 0.9059, 0.4728], ["Te", "2a", 0.3304, 0.4217, 0.7529], ["O", "2a", 0.0749, 0.395, 0.217], ["O", "2a", 0.1527, 0.2334, 0.7575], ["O", "2a", 0.1531, 0.726, 0.0513], ["O", "2a", 0.1719, 0.1454, 0.4952], ["O", "2a", 0.1821, 0.6733, 0.5157], ["O", "2a", 0.2061, 0.2572, 0.0474], ["O", "2a", 0.2372, 0.6952, 0.7944], ["O", "2a", 0.2397, 0.8764, 0.2997], ["O", "2a", 0.4701, 0.3127, 0.9104]], "relaxed_in": "r²SCAN", "starting_structure": "a calculated one from the Materials Project"}, "values": {"electron_mass_mₑ": 2.2, "electron_masses_by_direction_mₑ": {"along a": 1.2, "along b": 1.9, "normal to the ab plane": "over 50"}, "electron_density_of_states_mass_mₑ": 3.2, "effective_density_of_conduction_states_at_300_K_per_cm3": 1.4e+20, "conduction_bottom_at": "zone-boundary point k = (0, 0, 0.5)", "distance_to_the_next_conduction_band_eV": 0.44, "hole_mass_mₑ": 5.3, "hole_masses_by_direction_mₑ": {"at 17° from the normal to the bc plane": 4.1, "along b": 4.8, "at 17° from c": 8.6}, "hole_density_of_states_mass_mₑ": 4.1, "effective_density_of_valence_states_at_300_K_per_cm3": 2.1e+20, "valence_top_at": "Γ", "distance_to_the_next_valence_band_eV": 0.19}, "ground_state": {"method": "r²SCAN", "program": "dft", "energy_above_hull_meV_per_atom": 16, "magnetic_order": "none"}, "notes_on_the_results": {"notes": ["The conduction band comes within 0.02 eV of its bottom at Γ too.", "Electrons, whose edge lies at the zone-boundary point k = (0, 0, 0.5): 1.19 mₑ along a, 1.90 along b and 500 normal to the ab plane, with a harmonic mean of 2.19. Their band comes within 0.02 eV of that edge at Γ, where the gap counts as direct. Their density-of-states mass, with all bands and valleys, is 3.16 mₑ. At the edge's own wavevector, the next band lies 0.70 eV higher. Among the states within 0.1 eV of the edge, that vertical distance falls to about 0.44 eV.", "The remaining notes are on the crystal's structure and ground state.", "The crystal lies 16 meV per atom above another structure of this formula, in space group P4_3."]}, "run_times": {"this_property": ["r²SCAN single point with band energies, 5 runs (30 atoms, 24 k-points): from 31 s (bands at 39 k-points) to 2.6 min (bands at 203 k-points) on 16 vCPUs, summing to 8.2 min.", "r²SCAN single point with band energies (30 atoms, 24 k-points, bands at 1 k-point): 56 s on 4 vCPUs (AMD EPYC).", "BoltzTraP2, band interpolation and Boltzmann transport (30 atoms, 9 bands, 296 irreducible k-points): 6 s on 4 vCPUs (AMD EPYC).", "Together these used 2.2 vCPU-hours."]}}